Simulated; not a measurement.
{"material": "Ce(001) on Ta₂O₅(100) (B-type pentoxide structure)", "family": "metal films on ceramics with which they would react", "design": {"metal": "Ce(001)", "substrate": "Ta2O5(100)"}, "method": "The DFT code. r²SCAN+rVV10 with PAW at 450 eV, with spin where the film is Fe, Co, Ni or Cr. A film of four planes (six for Ga, Sb and Bi) is strained to share a cell with the ceramic's slab, usually of up to 140 atoms. PET-MAD picks the best of 16 placings, and DFT relaxes the ceramic's upper half and the film's two nearest planes, with the rest of the film rigid. Barriers use the bulk's HSE06 band edges. Each material's crystal, surface energy and band edges were calculated once beforehand, and aren't among a design's timed runs.", "check_against_measurements": {"summary": "This method failed its check. On 45 pairs that would react, changes in the work of adhesion were 1.3 J/m² from those of liquid drops, mostly read at second hand, where 0.45 was allowed and predicting none gives 0.94. Under half of the large changes had the right sign. The drops' works were divided by 0.78, for temperature. A real drop lies on the products of its reaction, while this film lies on the unreacted crystal. The angle was not scored, and the height and any barrier are unchecked.", "properties": {}}, "no_result": "A structure did not settle.", "run_times": ["search of a film's placings with PET-MAD (152 atoms): 105 s on 16 vCPUs (AMD EPYC).", "r²SCAN+rVV10 relaxation of a slab, 10 runs (40 to 152 atoms): 3,564 to 7,234 s each on 16 vCPUs (Intel Xeon).", "r²SCAN+rVV10 relaxation of a slab (112 atoms): 51 s on 16 vCPUs (Intel Xeon)."]}